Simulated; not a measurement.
{"formula": "La2Ti2O7", "space_group": "Cmc2_1", "property": "Pockels effect", "method": {"name": "r²SCAN perturbation theory for χ⁽²⁾, the Raman tensors, the Born charges and the vibrations at Γ, in a clamped cell at 0 K and at low optical frequency", "program": "The DFT code, with our own scripts for combining those by Veithen, Gonze and Ghosez's formula", "known_error": "In our tests on ten bulk crystals with gaps over 1.5 eV in r²SCAN, a main entry was typically 16% from the measured one and 0.6 to 1.3 times it, but three or four times off against films of AlN and GaN, and other entries were rougher."}, "notes": ["r is in Voigt's notation, with x, y and z along a, b and c. Symmetry gives the entries that aren't listed, and all change sign in the inverted crystal.", "Each largest value is over all polarisations of the light and directions of the field. The field's sense, which isn't given, is the one that makes r positive, and its parts' signs follow that.", "A field E changes the refractive index n by −n³rE/2.", "A direction in square brackets is a lattice vector's.", "The remaining notes are on the crystal's structure and ground state.", "A real form can lie above another if it is made at high pressure or temperature. DFT can also misrank two forms, as r²SCAN puts rutile above anatase, and hcp Co above bcc.", "In a wide-gap oxide of Ti, V, Nb, Ta, Mo or W, the gap in r²SCAN is typically 0 to 15% below the measured edge of absorption, by our tests."], "caution": "The crystal's structure or ground state is in some doubt; see the notes after the results.", "structure": {"cell": {"a": 3.907, "b": 25.594, "c": 5.584}, "sites": [["La", "4a", 0, 0.0524, 0], ["La", "4a", 0, 0.2021, 0.4176], ["Ti", "4a", 0, 0.337, 0.4587], ["Ti", "4a", 0, 0.4391, 0.9979], ["O", "4a", 0, 0.0497, 0.5283], ["O", "4a", 0, 0.1535, 1.0007], ["O", "4a", 0, 0.2805, 0.6738], ["O", "4a", 0, 0.2977, 0.194], ["O", "4a", 0, 0.3829, 0.8102], ["O", "4a", 0, 0.4077, 0.3177], ["O", "4a", 0, 0.4889, 0.7384]], "relaxed_in": "r²SCAN", "starting_structure": "a calculated one from the Materials Project"}, "values": {"largest_r_pm_per_V": 21.7, "largest_n3r_pm_per_V": 261, "largest_n3r_over_the_permittivity_along_the_field_pm_per_V": 4.85, "of_the_largest_r": {"light_polarised": "at θ = 41° from z and φ = 0° from x", "field": "at θ = 47° from z and φ = 0° from x", "electrons_part_pm_per_V": 1.55, "ions_part_pm_per_V": 20.1, "clamped_permittivity_along_the_field": 59.1, "vibrations_that_give_most": [{"frequency_cm-1": 133, "part_pm_per_V": 4.99, "kinetic_energy": "60% on Ti, 24% on La and 16% on O"}, {"frequency_cm-1": 211, "part_pm_per_V": 4.7, "kinetic_energy": "58% on Ti and 41% on O"}, {"frequency_cm-1": 140, "part_pm_per_V": 2.88, "kinetic_energy": "51% on La and 42% on O"}]}, "of_the_largest_n3r_over_the_permittivity": {"light_polarised": "along [101]", "field": "at θ = 24° from z and φ = 0° from x", "refractive_index": 2.288, "r_pm_per_V": 20.0, "electrons_part_pm_per_V": 1.52, "ions_part_pm_per_V": 18.5, "clamped_permittivity_along_the_field": 49.5, "vibrations_that_give_most": [{"frequency_cm-1": 140, "part_pm_per_V": 4.02, "kinetic_energy": "51% on La and 42% on O"}, {"frequency_cm-1": 87, "part_pm_per_V": 3.34, "kinetic_energy": "62% on La, 27% on O and 11% on Ti"}]}, "r_pm_per_V": {"r33": -16.7, "r51": -16.1, "r13": -11.9, "r23": -3.63, "r42": 2.41}, "electrons_parts_pm_per_V": {"r33": -1.38, "r51": -1.01, "r13": -0.97, "r23": 0.2, "r42": 0.19}, "ions_parts_pm_per_V": {"r33": -15.3, "r51": -15.1, "r13": -11.0, "r23": -3.84, "r42": 2.22}, "refractive_indices_for_light_polarised": {"along a": 2.318, "along b": 2.217, "along c": 2.275}}, "ground_state": {"method": "r²SCAN", "program": "dft", "energy_above_hull_meV_per_atom": 6, "magnetic_order": "none"}, "notes_on_the_results": {"notes": ["The electrons' response keeps r²SCAN's own gap, which is about 3.3 eV on its k-mesh, though a mesh can miss the band edges. The cell is clamped, as above its acoustic resonances, so the part that a piezoelectric strain adds is left out.", "The product n³r is largest for about the same light and field as r.", "The remaining notes are on the crystal's structure and ground state.", "The crystal lies 6 meV per atom above another structure of this formula, a measured one (COD 1001022) in space group P2_1."]}, "run_times": {"this_property": ["r²SCAN DFPT Raman tensors and χ⁽²⁾ with their ground state (22 atoms, 15 k-points, 120-point k-mesh for the field's response in a reduced basis): 35 min on 16 vCPUs (AMD EPYC).", "r²SCAN DFPT Γ-point phonons, permittivity and Born charges with their ground state (22 atoms, 40 k-points, 120-point k-mesh for the field's response in a reduced basis): 14 min on 16 vCPUs (AMD EPYC).", "Together these used 13 vCPU-hours."]}}